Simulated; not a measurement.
{"formula": "NaYCu2Sb2", "space_group": "P-3m1", "property": "relaxed structure and formation energy", "method": {"name": "r²SCAN", "program": "dft", "known_error": "On compounds other than oxides and halides in our tests, it missed measured formation enthalpies by 0.06 eV per atom and volumes by 1.6% on average. Its competing phases and elements may have used any of our builds. Put on one zero, their energies agreed within 0.13 meV per atom in nine of ten, but about one magnetic run in fifty ended in another state."}, "notes": ["A learned potential took the relaxation's first steps, and DFT finished it. No distortion of lower symmetry was looked for, except any that an order of spins or orbitals brings, so the crystal may be unstable against one.", "The values with spin–orbit coupling rest on a further run, with no atom moved. All the others leave it out.", "The hull is built from a list of measured and predicted phases of these elements, in the same method. Most of those were relaxed by a learned potential and then loosely by DFT, which in a few left the potential's cell as it was.", "In our tests the cohesive energies of 22 transition metals missed by 0.4 eV per atom on average, and a compound carries its elements' errors in proportion.", "The states at the Fermi level are averaged over about 0.1 eV.", "Our list of phases has no other structure of this formula, so none was compared."], "structure": {"cell": {"a": 4.391, "c": 8.289}, "sites": [["Na", "1a", 0, 0, 0], ["Y", "1b", 0, 0, 0.5], ["Cu", "2d", "1/3", "2/3", 0.2819], ["Sb", "2d", "1/3", "2/3", 0.7375]], "relaxed_in": "r²SCAN", "before_relaxation": {"source": "a calculated one from the Open Quantum Materials Database", "space_group": "P-3m1", "cell": {"a": 4.408, "c": 8.309}, "sites": [["Na", "1a", 0, 0, 0], ["Y", "1b", 0, 0, 0.5], ["Cu", "2d", "1/3", "2/3", 0.2872], ["Sb", "2d", "1/3", "2/3", 0.738]]}}, "values": {"formation_energy_eV_per_atom": -0.618, "energy_above_hull_meV_per_atom": 1, "cohesive_energy_eV_per_atom": 3.63, "band_gap_eV": 0.0, "states_at_fermi_level_per_eV_per_atom": 0.14, "unenhanced_sommerfeld_coefficient_mJ_per_K2_per_mol_of_atoms": 0.33, "density_g_per_cm3": 5.79, "volume_Å3_per_atom": 23.07, "magnetic_order": "none", "formation_energy_with_spin_orbit_eV_per_atom": -0.617, "band_gap_with_spin_orbit_eV": 0.0, "states_at_fermi_level_with_spin_orbit_per_eV_per_atom": 0.14, "dimensions_of_bonding": 3, "is_polar": false, "nearest_neighbours_Å": {"Cu–Sb": 2.54, "Y–Cu": 3.11, "Na–Sb": 3.34}, "neighbours": {"Na": "6 Sb at 3.34 Å and 6 Cu at 3.45 Å", "Y": "6 Cu at 3.11 Å and 6 Sb at 3.21 Å", "Cu": "3 Sb at 2.54 Å, 3 Y at 3.11 Å and 3 Na at 3.45 Å", "Sb": "3 Cu at 2.54 Å, 3 Y at 3.21 Å and 3 Na at 3.34 Å"}, "lowest_mixture_of_other_formulas": [{"formula": "NaSb", "space_group": "P2_1/c", "share_of_atoms": 0.333, "formation_energy_eV_per_atom": -0.456, "structure_is_from": "the Materials Project"}, {"formula": "YSb", "space_group": "Fm-3m", "share_of_atoms": 0.333, "formation_energy_eV_per_atom": -1.399, "structure_is_from": "the Materials Project"}, {"formula": "Cu", "share_of_atoms": 0.333}], "energy_above_that_mixture_meV_per_atom": 1}, "notes_on_the_results": {"notes": ["The formation energy is relative to bcc Na, hcp Y (ferromagnetic in r²SCAN, unlike the real metal; the moments lower that metal by about 40 meV per Y atom), fcc Cu and rhombohedral Sb.", "The relaxed crystal is itself among the listed phases, one from OQMD.", "No lower state came from starting with parallel spins.", "Its electrons could fill whole bands, but these overlap the next by at least 0.89 eV."]}, "run_times": {"relaxation_and_ground_state": ["The learned potential PET-MAD, first guess at the structure, which DFT may not use (6 atoms): 10 s on 4 vCPUs (AMD EPYC).", "r²SCAN single point, 5 runs (6 atoms): from 9 s (81 k-points, spin-polarised) to 18 s (726 k-points) on 4 vCPUs (Intel Xeon), summing to 66 s.", "r²SCAN relaxation (6 atoms, 375 k-points, 5 steps): 22 s on 4 vCPUs (Intel Xeon).", "r²SCAN single point with band energies (6 atoms, 375 k-points, bands at 208 k-points): 33 s on 4 vCPUs (Intel Xeon).", "r²SCAN single point with density of states (6 atoms, 196 k-points, 1,568-point k-mesh for the density of states): 16 s on 4 vCPUs (Intel Xeon).", "r²SCAN+SOC single point with density of states (6 atoms, 196 k-points, 1,568-point k-mesh for the density of states): 8 s on 16 vCPUs (AMD EPYC).", "Together these used 12 vCPU-minutes."]}}